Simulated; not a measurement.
{"formula": "LiSbBr4", "space_group": "P2/m", "property": "spin–orbit splittings at the band edges", "method": {"name": "r²SCAN with spin–orbit coupling", "program": "dft", "known_error": "In our tests on 11 semiconductors with no atom heavier than tellurium, r²SCAN's split-off energies were typically 5% under the measured ones (in Carrier and Wei, arXiv:cond-mat/0403409), while its gaps are usually too narrow, and its spin splittings have had only one test against measurement (Sakano et al., arXiv:1205.3005)."}, "notes": ["The bands, and so the gap, were made self-consistent with spin–orbit coupling, with no atom moved.", "The crystal has an inversion, which with time reversal keeps every level twofold, so no band's spins are split.", "Coordinates of k are in the reciprocal axes of the conventional cell.", "The remaining notes are on the crystal's structure and ground state.", "The gap of a halide in r²SCAN+rVV10 is typically 25 to 35% too narrow, by our tests."], "values": {"r²SCAN_gap_without_the_coupling_eV": 2.01, "r²SCAN_gap_with_the_coupling_eV": 1.92, "valence_top_at": "zone-boundary point k = (0, 0.5, 0)", "conduction_bottom_at": "zone-boundary point k = (0.5, 0, 0)", "valence_spin_splitting_meV": 0, "valence_spin_splitting_coefficient_α_eV_Å": 0, "conduction_spin_splitting_meV": 0, "conduction_spin_splitting_coefficient_α_eV_Å": 0}, "structure": {"cell": {"a": 6.872, "b": 3.995, "c": 6.686, "beta": 109.08}, "sites": [["Li", "1a", 0, 0, 0], ["Sb", "1e", 0.5, 0.5, 0], ["Br", "2m", 0.2475, 0, 0.7384], ["Br", "2n", 0.2364, 0.5, 0.2372]], "relaxed_in": "r²SCAN+rVV10", "starting_structure": "a calculated one from the Alexandria database"}, "ground_state": {"method": "r²SCAN+rVV10", "program": "dft", "energy_above_hull_meV_per_atom": 27, "magnetic_order": "none"}, "notes_on_the_results": {"notes": ["Without the coupling, neither edge is a threefold level that lies clear of the other bands, so no split-off energy is given."]}, "run_times": {"this_property": ["r²SCAN single point, 2 runs (6 atoms): 5 s (54 k-points) and 11 s (240 k-points) on 4 vCPUs (Intel Xeon).", "r²SCAN single point with band energies, 2 runs (6 atoms, 54 k-points): 6 s (bands at 50 k-points) and 11 s (bands at 125 k-points) on 4 vCPUs (Intel Xeon).", "r²SCAN+SOC single point with band energies (6 atoms, 54 k-points, with a search for the band edges over many further k-points): 7 s on 16 vCPUs (Intel Xeon).", "Together these used 4.1 vCPU-minutes."]}}